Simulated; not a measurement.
{"material": "amorphous Ge₉Se₈₃S₈", "nominal_atomic_percent": {"Ge": 9.0, "S": 8.0, "Se": 83.0}, "how_its_cells_were_made": "A learned potential (a NEP) cooled 6 melts of about 100 atoms (starting temperature 1200 K) at 0.7 K/ps, under 0.3 GPa, and another, PET-MAD, annealed them. VASP, in r²SCAN+rVV10 without spin, then relaxed each glass's atoms and volume at 0 K. The melts were cooled under a load, which was chosen to bring six trial glasses near their measured densities. So fast a quench leaves more disorder than a real glass has, and the composition may really crystallise or unmix.", "cell": "Number 1 of 6. One cell's values scatter about the glass's.", "atoms_in_the_cell": {"Ge": 9, "S": 8, "Se": 83}, "structure": {"method": "A learned potential's quench, last relaxed in r²SCAN+rVV10 by our DFT code.", "cubic_cell_side_angstrom": 14.533, "positions_angstrom": {"Ge": [[12.13, 12.73, 7.61], [10.3, 5.83, 10.82], [8.97, 7.91, 8.22], [1.89, 3.7, 12.94], [11.63, 8.74, 3.3], [6.98, 9.43, 1.48], [3.13, 12.54, 6.96], [5.64, 12.53, 2.99], [9.2, 11.89, 8.09]], "S": [[4.1, 9.41, 7.46], [2.34, 10.42, 7.07], [11.78, 0.15, 0.28], [1.82, 6.3, 4.03], [12.52, 5.44, 8.03], [5.28, 12.52, 6.36], [1.5, 12.23, 0.38], [4.88, 8.76, 10.94]], "Se": [[10.18, 13.22, 0.04], [13.29, 8.06, 1.7], [8.06, 5.63, 11.66], [0.7, 10.67, 13.45], [11.44, 1.92, 13.5], [9.93, 0.36, 10.48], [12.57, 0.63, 3.29], [2.28, 9.02, 13.7], [4.29, 1.98, 7.09], [7.48, 13.16, 9.14], [7.79, 13.2, 3.78], [5.08, 1.13, 11.21], [11.11, 11.6, 9.45], [14.09, 9.73, 10.43], [7.29, 11.79, 11.07], [13.52, 14.46, 8.47], [1.32, 4.21, 9.03], [0.98, 11.67, 10.0], [0.21, 9.69, 2.64], [5.28, 7.15, 3.66], [10.35, 3.47, 4.22], [6.94, 6.92, 9.0], [14.03, 3.94, 7.55], [11.74, 9.95, 14.0], [5.51, 3.22, 12.26], [7.91, 3.06, 8.44], [4.3, 9.84, 12.75], [3.35, 13.54, 9.12], [3.17, 8.06, 4.12], [3.71, 4.56, 11.65], [8.3, 2.9, 14.3], [8.57, 5.22, 13.94], [5.26, 11.0, 4.75], [5.36, 11.15, 1.1], [5.84, 7.32, 1.39], [5.6, 3.4, 8.47], [2.55, 5.92, 7.88], [2.62, 2.81, 0.48], [8.6, 2.32, 10.61], [6.18, 6.8, 6.76], [9.72, 6.63, 6.32], [7.78, 5.35, 5.89], [2.12, 0.35, 12.61], [11.42, 11.09, 3.41], [12.84, 7.91, 5.23], [7.08, 2.38, 3.08], [2.11, 13.11, 3.49], [0.9, 7.49, 7.62], [8.09, 9.86, 13.95], [0.5, 13.99, 14.19], [14.03, 13.36, 10.54], [13.48, 11.6, 2.27], [6.23, 2.62, 0.88], [11.96, 1.28, 11.3], [0.67, 5.75, 12.93], [0.67, 2.0, 11.77], [11.63, 5.38, 12.75], [13.59, 5.06, 11.38], [4.02, 14.27, 2.75], [8.16, 9.48, 3.55], [1.72, 13.95, 5.65], [5.18, 14.11, 12.96], [9.56, 7.67, 2.87], [12.97, 1.09, 5.5], [12.52, 3.88, 1.5], [13.7, 11.32, 6.53], [7.4, 13.37, 12.78], [9.91, 8.47, 13.54], [2.63, 1.19, 8.52], [11.99, 5.06, 3.46], [10.14, 13.28, 6.4], [11.09, 11.86, 12.85], [8.4, 9.91, 7.05], [8.55, 0.6, 2.69], [1.37, 6.06, 1.9], [11.07, 2.5, 6.15], [10.96, 4.24, 9.15], [12.48, 9.34, 7.02], [1.12, 8.14, 9.97], [13.98, 2.21, 2.19], [5.01, 10.27, 9.28], [3.32, 4.98, 1.1], [10.62, 8.05, 9.93]]}}, "density": {"method": "The volume that VASP's r²SCAN+rVV10 gave after the learned potential's quench.", "known_error": "It was about 4% under the measured density in 32 chalcogenide glasses and films.", "g_per_cm3": 4.04}, "thermal_conductivity": {"method": "Calculated by the harmonic theory of Allen and Feldman, in r²SCAN+rVV10 without spin, by our plane-wave PAW DFT code. That relaxed the cell's atoms again at its volume, to 0.003 eV/Å, and found its force constants by perturbation theory, at 300 eV and Γ. They were interpolated to 4×4×4 wavevectors, with the long-ranged forces of the Born charges. A mode's diffusivity sums its couplings to the others by the heat flux, and we gave that sum's delta function a Gaussian's standard deviation of 0.37 meV, which is four spacings of the lower half of the modes. The modes have Bose–Einstein statistics, and the structure is frozen at every temperature. Anharmonicity, the long free paths of sound waves, any electrons' heat and a film's interfaces are left out.", "known_error": "It usually reads low, and it failed its check on changes. For about 35 chalcogenide glasses and films at room temperature, it gave a median of about 0.75 of the measured value, and 0.6 to 1.15 for eight in ten. Most bulk selenides read about 0.7, as did Ge₂Sb₂Te₅, the best-measured film, while one laboratory's films and two Te-rich glasses mostly read high. It followed the changes among bulk Ge–Ga–Se glasses, but among like tellurides it did worse than assuming none. Other temperatures are unchecked, and many such glasses soften or crystallise below 600 K.", "cautions": ["Some of these results are doubtful; see the notes after them."], "at_300_k_w_per_m_k": 0.128, "along_x_y_and_z_at_300_k_w_per_m_k": [0.142, 0.125, 0.117], "by_temperature_w_per_m_k": {"100 K": 0.119, "150 K": 0.124, "200 K": 0.126, "250 K": 0.128, "300 K": 0.128, "400 K": 0.129, "500 K": 0.129, "600 K": 0.129}, "notes_on_the_results": {"cautions": ["In this cell, some interpolated modes away from Γ are imaginary, and are left out."]}}, "dielectric_response": {"method": "Perturbation theory in r²SCAN+rVV10 by our DFT code, on one shifted k-point, with the ions' part from the harmonic modes at Γ. One soft mode can dominate that part in a cell.", "known_error": "These weren't checked against measurements, and defect levels in a quenched cell's gap can inflate them. In 99 chalcogenide cells the electronic constant was a median 6% above that of a method in VASP, and the static one 9%.", "electronic_dielectric_constant": 6.66, "static_dielectric_constant": 7.94, "mean_born_charges_e": {"Ge": 2.34, "S": -0.45, "Se": -0.21}}, "run_times": ["r²SCAN+rVV10 relaxation, perturbation theory with a field and Allen–Feldman sums in our DFT code (100 atoms): 1,005 s on 16 vCPUs (AMD EPYC)."]}